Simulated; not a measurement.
{"formula": "SrMgGa2Al2", "space_group": "P-3m1", "property": "Bader charges", "method": {"name": "r²SCAN, with Bader's analysis of the density", "program": "our DFT code", "known_error": "In our tests on over 100 crystals, our DFT code's and VASP's mean charges of an element differed by 0.01 e in the median, and by about 0.3 e at most, in perchlorates, where our DFT code's match a calculation with all the electrons."}, "notes": ["A Bader charge is not an oxidation state: in a salt it's usually smaller, and in an alloy it also counts how the atoms share the space.", "Our own script averages the atoms' charges, and gives any maximum of the density on a bond between two like atoms of a non-metal or metalloid to those atoms.", "Electrons between the atoms, as in an electride, count as an atom's unless the density has a maximum there."], "values": {"mean_charges_e": {"Sr": 1.32, "Mg": 1.52, "Ga": -1.8, "Al": 0.38}, "mean_basin_volumes_Å3": {"Sr": 20.4, "Mg": 6.7, "Ga": 32.0, "Al": 19.2}}, "structure": {"cell": {"a": 4.524, "c": 7.309}, "sites": [["Sr", "1a", 0, 0, 0], ["Mg", "1b", 0, 0, 0.5], ["Ga", "2d", "1/3", "2/3", 0.2923], ["Al", "2d", "1/3", "2/3", 0.6854]], "relaxed_in": "r²SCAN", "starting_structure": "a calculated one from the Alexandria database"}, "ground_state": {"method": "r²SCAN", "program": "our DFT code", "energy_above_hull_meV_per_atom": 81, "magnetic_order": "none"}, "run_times": {"this_property": ["Our DFT code, r²SCAN single point with Bader charges (6 atoms, 847 k-points): 13 s on 4 vCPUs (AMD EPYC)."]}}